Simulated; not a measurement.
{"formula": "TiWCo4", "space_group": "F-43m", "property": "relaxed structure and formation energy", "method": {"name": "r²SCAN", "program": "dft", "known_error": "On magnetic metals in our tests, it missed measured formation enthalpies by 0.08 eV per atom and volumes by 2% on average. Its competing phases and elements may have used any of our builds. Put on one zero, their energies agreed within 0.13 meV per atom in nine of ten, but about one magnetic run in fifty ended in another state."}, "notes": ["A learned potential took the relaxation's first steps, and DFT finished it. No distortion of lower symmetry was looked for, except any that an order of spins or orbitals brings, so the crystal may be unstable against one.", "The values with spin–orbit coupling rest on a further run, with no atom moved and the spins started along c. All the others leave it out.", "The hull is built from a list of measured and predicted phases of these elements, in the same method. Most of those were relaxed by a learned potential and then loosely by DFT, which in a few left the potential's cell as it was.", "In our tests the cohesive energies of 22 transition metals missed by 0.4 eV per atom on average, and a compound carries its elements' errors in proportion.", "The states at the Fermi level are averaged over about 0.1 eV.", "The formation energy is relative to ω-Ti (lower in r²SCAN than its usual form), bcc W and ferromagnetic fcc Co (lower in r²SCAN than its usual form).", "Our list of phases has no other structure of this formula, so none was compared.", "r²SCAN puts the magnetic metals Cr, Fe and Co too low in energy beside many of their compounds, so one that has been made can seem unstable, most of all where that element is among its competing phases. In our tests, the formation energies of CoSb, Co₂P, Zr₂Co, HfCo₂, FeGe, FeSi and Cr₃Si lay about 0.1 to 0.2 eV per atom above measured ones, but those of Pt's alloys with Cr or Fe (CrPt₃, FePt, FePt₃ and Fe₃Pt) lay about as far below.", "r²SCAN can give a metal moments that are too large, or that the real one lacks, and can choose the wrong order."], "values": {"formation_energy_eV_per_atom": -0.023, "energy_above_hull_meV_per_atom": 113, "cohesive_energy_eV_per_atom": 5.28, "band_gap_eV": 0.0, "states_at_fermi_level_per_eV_per_atom": 0.55, "unenhanced_sommerfeld_coefficient_mJ_per_K2_per_mol_of_atoms": 1.29, "density_g_per_cm3": 10.5, "volume_Å3_per_atom": 12.32, "magnetic_order": "ferromagnetic", "kind_of_order_is_decided_in_this_method": true, "net_moment_μB_per_formula_unit": 6.7, "formation_energy_with_spin_orbit_eV_per_atom": -0.018, "band_gap_with_spin_orbit_eV": 0.0, "states_at_fermi_level_with_spin_orbit_per_eV_per_atom": 0.55, "dimensions_of_bonding": 3, "is_polar": false, "nearest_neighbours_Å": {"Co–Co": 2.35, "Ti–Co": 2.76, "W–Co": 2.76}, "neighbours": {"Ti": "12 Co at 2.76 Å and 4 W at 2.88 Å", "W": "12 Co at 2.76 Å and 4 Ti at 2.88 Å", "Co": "6 Co (3 at 2.35 and 3 at 2.36 Å), 3 W at 2.76 Å and 3 Ti at 2.76 Å [icosahedron]"}, "lowest_mixture_of_other_formulas": [{"formula": "Co", "share_of_atoms": 0.5}, {"formula": "TiCo", "space_group": "Pm-3m", "share_of_atoms": 0.333, "formation_energy_eV_per_atom": -0.408, "structure_is_from": "the Materials Project"}, {"formula": "W", "share_of_atoms": 0.167}], "energy_above_that_mixture_meV_per_atom": 113}, "structure": {"cell": {"a": 6.661}, "sites": [["Ti", "4a", 0, 0, 0], ["W", "4c", 0.25, 0.25, 0.25], ["Co", "16e", 0.6248, 0.6248, 0.6248]], "relaxed_in": "r²SCAN", "before_relaxation": {"source": "a calculated one from the Alexandria database", "space_group": "F-43m", "cell": {"a": 6.627}, "sites": [["Ti", "4a", 0, 0, 0], ["W", "4c", 0.25, 0.25, 0.25], ["Co", "16e", 0.6252, 0.6252, 0.6252]]}}, "run_times": {"relaxation_and_ground_state": ["The learned potential PET-OMat, first guess at the structure, which DFT may not use (6 atoms): 9 s on 4 vCPUs (Intel Xeon).", "r²SCAN single point, 12 runs: from 7 s (6 atoms, 432 k-points, light settings) to 69 s (12 atoms, 216 k-points, spin-polarised, light settings) on 4 vCPUs (Intel Xeon), summing to 5.7 min.", "r²SCAN single point (12 atoms, 784 k-points, spin-polarised): 19 s on 16 vCPUs (Intel Xeon).", "r²SCAN relaxation (6 atoms, 8×8×8 k-mesh, spin-polarised, 5 steps): 28 s on 4 vCPUs (Intel Xeon).", "r²SCAN relaxation, 2 runs (spin-polarised): 32 s (6 atoms, 8×8×8 k-mesh, 7 steps) and 44 s (12 atoms, 256 k-points, 8 steps) on 16 vCPUs (Intel Xeon).", "r²SCAN single point with band energies (6 atoms, 11×11×11 k-mesh, bands at 108 k-points, spin-polarised): 47 s on 4 vCPUs (Intel Xeon).", "r²SCAN single point with density of states (6 atoms, 6×6×6 k-mesh, 12×12×12 k-mesh for the density of states, spin-polarised): 27 s on 4 vCPUs (Intel Xeon).", "r²SCAN+SOC single point with density of states (6 atoms, 6×6×6 k-mesh, 12×12×12 k-mesh for the density of states): 32 s on 16 vCPUs (Intel Xeon).", "Together these used 64 vCPU-minutes."]}}